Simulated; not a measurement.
{"material": "amorphous Sb₉As₇Se₈₄", "family": "infrared chalcogenide glasses", "design": {"base": "Se", "second": "Sb", "second_percent": 9, "third": "As", "third_percent": 7, "fourth": null, "fourth_percent": 0}, "nominal_atomic_percent": {"As": 7.0, "Sb": 9.0, "Se": 84.0}, "method": "One cell of this glass. A learned potential (a NEP) made a melt of about 100 atoms at 1400 K. The DFT code then cooled it on r²SCAN+rVV10's own forces, from 1200 to 300 K at 14 K/ps under 0.3 GPa, at Γ, with large-core PAW datasets, a cutoff of 300 eV, a smearing of 0.15 eV, steps of 10 fs and a loose convergence of the electrons. It then relaxed the atoms and the volume at 0 K, with its usual datasets. One cell's values scatter about the glass's. The load was chosen to bring six trial glasses near their measured densities when a learned potential cooled them. So fast a quench leaves more disorder than a real glass has, and the composition may really crystallise or unmix. The DFT code calculated the cells in r²SCAN+rVV10 at Γ, without spin. A cell counts as relaxed if no force is over 0.15 eV/Å. A learned potential proposes how the ions follow a strain or a field, and directions in which it slides are pinned. That can leave one cell's modulus a fifth too high. The moduli are Voigt's averages, an upper bound. Neighbours are counted within 0.4 Å of the sum of their covalent radii but not across four-membered rings, and their means are over the atoms. The mean bond length averages each kind of bond's median. The formation energy is from the elements' crystals, in the same build and at the same cutoff but on their own k-meshes, with no correction. The electrons' responses are plain r²SCAN's. ε∞ and the Born charges are by perturbation theory, on a shifted 2×2×2 mesh. The spectrum is the DFT code's, of independent electrons on a 2×2×2 mesh, with the empty bands raised by HSE06's shift. Tauc's line is fitted where α is 100,000 to 400,000 per cm. The index is at 1550 nm, from that spectrum alone. The index leaves out the defects' absorption, below the Tauc gap or under 0.25 eV in r²SCAN. From that cut up to the foot of the range of Tauc's fit, or to 0.2 eV above the cut if that is higher, ε₂ is capped by a curve of Tauc's form, (1 − cut/E)², which is scaled to meet the spectrum there, so that ε₂ falls to zero with no step. That shape is a choice. The cut, and the share of ε₂ that the cap keeps, are the whole glass's. A nearly gapless cell's index can be a fifth from the others'. In plain r²SCAN this cell's gap is 1.28 eV at Γ, but 1.10 eV on the spectrum's mesh, so a gap at Γ overstates its band gap.", "check_against_measurements": "None of these values has been checked against measurements.", "atoms_in_the_cell": {"As": 7, "Sb": 9, "Se": 84}, "density_g_per_cm3": 4.334, "youngs_modulus_gpa": null, "mean_coordination": 2.18, "mean_bond_length_angstrom": 2.436, "formation_energy_ev_per_atom": 0.008, "static_dielectric_constant": 10.264, "refractive_index": 2.685, "tauc_gap_ev": 1.554, "bulk_modulus_gpa": null, "shear_modulus_gpa": null, "electronic_dielectric_constant": 7.332, "hse06_gap_between_levels_at_gamma_ev": 1.785, "failures": [], "structure_relaxed_by_dft": {"cubic_cell_side_angstrom": 14.678, "positions_angstrom": {"As": [[8.16, 3.731, 0.298], [2.669, 1.611, 11.534], [12.101, 5.348, 5.923], [0.451, 1.963, 8.202], [3.951, 0.762, 14.399], [5.84, 8.071, 8.705], [11.627, 5.145, 9.689]], "Sb": [[5.576, 14.239, 6.474], [0.422, 2.648, 1.353], [11.326, 9.116, 5.885], [9.902, 12.769, 9.535], [0.595, 13.152, 6.591], [11.789, 4.949, 0.036], [2.267, 13.237, 1.798], [10.818, 13.573, 5.684], [5.614, 5.372, 6.451]], "Se": [[8.291, 10.876, 10.351], [2.481, 6.588, 13.884], [13.358, 4.566, 2.004], [0.568, 8.092, 3.777], [2.35, 6.72, 4.099], [7.042, 1.656, 0.93], [3.984, 9.707, 5.746], [10.812, 3.545, 4.905], [5.508, 12.179, 8.131], [9.58, 10.114, 4.206], [3.484, 13.497, 5.054], [6.355, 2.535, 4.384], [5.96, 8.15, 3.418], [6.196, 4.532, 3.146], [14.294, 7.064, 7.731], [3.849, 3.226, 7.046], [7.225, 0.854, 10.812], [4.239, 7.945, 0.019], [1.581, 0.22, 14.534], [8.814, 0.378, 4.912], [14.189, 1.837, 4.994], [8.025, 14.485, 8.865], [0.67, 3.728, 13.652], [11.407, 7.017, 4.354], [3.853, 3.593, 10.816], [10.303, 8.176, 11.919], [8.915, 6.227, 12.03], [1.8, 9.878, 1.155], [2.094, 0.428, 7.351], [6.679, 6.791, 12.181], [10.78, 12.02, 3.55], [3.095, 3.294, 4.576], [1.249, 4.603, 4.652], [13.637, 12.655, 9.992], [7.3, 3.303, 6.42], [6.763, 5.838, 8.686], [2.628, 6.82, 11.546], [9.686, 9.049, 9.841], [10.066, 10.297, 0.539], [7.136, 13.422, 4.564], [3.518, 11.088, 7.566], [0.34, 9.411, 5.789], [0.485, 1.668, 10.584], [3.887, 7.51, 7.513], [4.276, 11.568, 3.985], [9.516, 11.878, 7.114], [10.629, 6.044, 7.725], [7.314, 9.135, 6.993], [13.223, 8.36, 14.605], [13.429, 13.554, 13.216], [9.768, 13.847, 12.569], [7.515, 7.64, 5.23], [13.248, 14.043, 8.093], [14.604, 10.203, 14.326], [8.185, 13.202, 14.186], [12.141, 2.13, 6.177], [1.192, 11.931, 9.792], [3.206, 11.433, 0.149], [1.92, 4.019, 8.033], [10.507, 2.534, 11.477], [13.167, 3.759, 12.825], [14.032, 5.466, 9.405], [4.325, 0.115, 2.019], [14.234, 8.791, 11.084], [8.404, 4.861, 2.461], [3.929, 14.588, 10.358], [10.318, 2.773, 0.17], [12.917, 1.205, 1.355], [3.992, 3.176, 14.584], [13.401, 13.632, 0.913], [8.181, 8.935, 0.347], [11.617, 2.739, 9.405], [13.647, 9.106, 8.881], [11.684, 8.953, 1.615], [6.074, 6.515, 14.493], [8.569, 14.585, 1.348], [1.917, 9.002, 11.118], [8.276, 2.957, 10.838], [2.695, 12.881, 11.345], [13.219, 10.644, 4.828], [5.325, 3.318, 12.655], [11.538, 12.266, 12.795], [6.749, 9.839, 2.027], [14.294, 14.259, 4.391]]}}, "notes_on_the_results": {"why_null": "Values of youngs_modulus_gpa, bulk_modulus_gpa and shear_modulus_gpa that aren't known to be sound are left out."}, "run_times": ["melt and quench on a learned NEP in LAMMPS, and an anneal on PET-MAD-S 1.6, of which only 4 hot melts are used here, 6 runs (100 atoms): 1,115 to 1,170 s each on 4 vCPUs (AMD EPYC).", "r²SCAN+rVV10 dynamics in the DFT code, for one of a quench's four stages, 16 runs (100 atoms): 180 to 342 s each on one H100.", "r²SCAN+rVV10 relaxation, 4 runs (100 atoms): 240 to 518 s each on 8 vCPUs (AMD EPYC, Intel Xeon).", "r²SCAN optical spectrum and HSE06 levels in the DFT code, 4 runs (100 atoms): 121 to 547 s each on 16 vCPUs (AMD EPYC, Intel Xeon).", "r²SCAN+rVV10 elastic constants in the DFT code, with the ions' moves proposed by the learned potential PET-MAD-S 1.6, 4 runs (100 atoms): 200 to 299 s each on 16 vCPUs (AMD EPYC).", "r²SCAN response to a field in the DFT code, 4 runs (100 atoms): 21 to 24 s each on one H100.", "r²SCAN+rVV10 force constants in the DFT code, along moves proposed by the learned potential PET-MAD-S 1.6, 4 runs (100 atoms): 156 to 512 s each on 16 vCPUs (AMD EPYC, Intel Xeon)."]}